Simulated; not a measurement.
{"formula": "TiCoRuZn", "space_group": "P4mm", "property": "Mössbauer parameters", "of": {"nucleus": "99Ru"}, "method": {"name": "r²SCAN", "program": "dft", "known_error": "In our tests its isomer shifts missed 11 measured ones by 0.06 mm/s on average, of a range of 1.9."}, "notes": ["The parameters are for atoms at rest. Velocities are for the γ ray of 89.4 keV. The coupling is eQVzz, for the excited level's tabulated quadrupole moment Q of +231 mb (Stone, IAEA, INDC(NDS)-0833, 2021).", "The hyperfine field rests on the calculated magnetic order, leaves out its orbital and dipolar parts, which can be as large, and isn't given as a value. In our tests on two oxides, with parallel spins, it was 0.9 and 2.9 times the measured one.", "The isomer shift is against Ru metal, from the density at the nucleus by a straight line that is fitted to the measured shifts of 11 sites. Four of those are complex ions, which we calculated in salts of our own choice. We haven't compared this nucleus's calculated couplings with measured ones.", "The gradients are those of the magnetic state, whose order, uneven filling of the orbitals or slight distortion can give a site a gradient or an asymmetry that the structure's symmetry forbids.", "The remaining notes are on the crystal's structure and ground state.", "r²SCAN puts the magnetic metals Cr, Fe and Co too low in energy beside many of their compounds, so one that has been made can seem unstable, most of all where that element is among its competing phases.", "r²SCAN can give a metal moments that are too large, or that the real one lacks, and can choose the wrong order."], "values": {"sites": {"Ru": {"isomer_shift_mm_per_s": -0.2, "quadrupole_coupling_mm_per_s": -0.06, "Vzz_1e21_V_per_m2": -0.71, "asymmetry": 0, "Vzz_axis": "along c (towards a neighbouring Co)", "contact_hyperfine_field_T": null}}}, "structure": {"cell": {"a": 3.037, "c": 5.734}, "sites": [["Ti", "1a", 0, 0, 0], ["Co", "1b", 0.5, 0.5, 0.256], ["Ru", "1b", 0.5, 0.5, 0.7511], ["Zn", "1a", 0, 0, 0.486]], "relaxed_in": "r²SCAN", "starting_structure": "a calculated one from the Alexandria database"}, "ground_state": {"method": "r²SCAN", "program": "dft", "energy_above_hull_meV_per_atom": 111, "magnetic_order": "antiferromagnetic"}, "notes_on_the_results": {"notes": ["At Ru the calculation gives a contact hyperfine field of size 2.4 T.", "By Löwdin's projections, Ru's d orbitals hold 7.64 electrons, and dxy + dx²−y² − (dxz + dyz)/2 − dz² is −0.05, with z along the axis of Vzz. These counts move charge from anions to cations, so they compare only between sites with like neighbours, and to about 0.03 electron. A positive imbalance makes Vzz more positive, but uneven p orbitals, which aren't counted, often outweigh it."]}, "run_times": {"this_property": ["r²SCAN single point with electric field gradients, 2 runs (8 atoms, spin-polarised): 53 s (1,734 k-points) and 55 s (3,610 k-points) on 16 vCPUs.", "r²SCAN single point (8 atoms, 1,936 k-points, spin-polarised): 93 s on 16 vCPUs (Intel Xeon).", "Together these used 54 vCPU-minutes."]}}